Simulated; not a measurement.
{"material": "amorphous As₃₂Ge₁₈Se₃₁S₁₉", "family": "infrared chalcogenide glasses", "design": {"base": "As", "second": "Ge", "second_percent": 18, "third": "S", "third_percent": 19, "fourth": "Se", "fourth_percent": 31}, "nominal_atomic_percent": {"As": 32.0, "Ge": 18.0, "S": 19.0, "Se": 31.0}, "method": "One cell of this glass, which learned potentials quenched from the melt and DFT then relaxed. One cell's values scatter about the glass's. The melts were cooled under a load, which was chosen to bring six trial glasses near their measured densities. So fast a quench leaves more disorder than a real glass has, and the composition may really crystallise or unmix. VASP then calculated the cells in r²SCAN+rVV10 at one k-point, without spin. A cell counts as relaxed if no force is over 0.15 eV/Å. A learned potential proposes how the ions follow a strain or a field, and directions in which it slides are pinned. That can leave one cell's modulus a fifth too high. The moduli are Voigt's averages, an upper bound. Neighbours are counted within 0.4 Å of the sum of their covalent radii but not across four-membered rings, and their means are over the atoms. The mean bond length averages each kind of bond's median. The formation energy is from the elements' crystals and molecules, whose runs had their own cutoff and k-meshes, with no correction. The electrons' responses are plain r²SCAN's. The spectrum is of independent electrons on a finer mesh, with the empty bands raised by HSE06's shift. Tauc's line is fitted where α is 100,000 to 400,000 per cm. The index is at 1550 nm, from that spectrum alone. The index leaves out the defects' absorption, below the Tauc gap or under 0.25 eV in r²SCAN. A nearly gapless cell's index can be a fifth from the others'.", "check_against_measurements": {"summary": "Against measurements on chalcogenide films and glasses, this method's mean error, and its root-mean-square error in a change, were: density 3% low and 4% (32 cases, and 1 with no value); Young's modulus 14% low and 20% (32 cases); index 7% high and 11% (18 cases); dielectric constant κ 4% high and 24% (8 cases, and 2 with no value); Tauc gap 22% low and 29% (27 cases). Over amorphous materials of all sorts, they were 1% high and 2% for 50 bond lengths, and 1% high and 13% for 53 coordination numbers. Between like materials the Tauc gap did no better than predicting no change. There were too few cases to judge dielectric constant κ. No formation energy or thermal conductivity was compared.", "properties": {"density": {"bar": "met", "least_change_taken_as_resolved": "10%"}, "Young's modulus": {"bar": "missed, with an error in a change of 20%, against a bar of 13% and 44% for predicting no change", "least_change_taken_as_resolved": "22%"}, "refractive index": {"bar": "missed, with an error in a change of 11%, against a bar of 3.5% and 22% for predicting no change", "least_change_taken_as_resolved": "13%"}, "mean bond length": {"bar": "missed, with an error in a change of 2.7% among films, against a bar of 2% and 22% for predicting no change", "least_change_taken_as_resolved": "4%"}, "mean coordination number": {"bar": "missed, with an error in a change of 13% (15% among films), against a bar of 10% and 69% for predicting no change", "least_change_taken_as_resolved": "17%"}}, "failed": {"Tauc gap, between like materials": "an error in a change of 29%, against a bar of 9% and 24% for predicting no change"}}, "atoms_in_the_cell": {"As": 32, "Ge": 18, "S": 19, "Se": 31}, "density_g_per_cm3": 4.0, "youngs_modulus_gpa": 15.271, "mean_coordination": 2.68, "mean_bond_length_angstrom": 2.381, "formation_energy_ev_per_atom": -0.106, "static_dielectric_constant": 9.398, "refractive_index": 2.68, "tauc_gap_ev": 1.582, "bulk_modulus_gpa": 15.268, "shear_modulus_gpa": 5.727, "electronic_dielectric_constant": 6.746, "hse06_gap_between_levels_at_gamma_ev": 1.192, "failures": [], "structure_from_the_learned_potential": {"cubic_cell_side_angstrom": 14.13, "positions_angstrom": {"As": [[0.273, 8.086, 10.493], [11.852, 3.137, 5.961], [1.275, 10.148, 2.65], [4.441, 12.07, 9.835], [0.737, 2.393, 11.132], [0.453, 5.755, 11.37], [6.349, 7.432, 2.12], [12.286, 4.716, 11.223], [0.434, 0.566, 13.893], [4.302, 1.625, 7.394], [5.962, 6.562, 13.939], [7.24, 9.601, 1.274], [7.327, 0.129, 3.369], [2.725, 6.761, 2.364], [11.428, 6.437, 12.8], [1.58, 9.637, 5.118], [1.9, 4.221, 8.714], [11.357, 0.211, 11.141], [2.44, 3.042, 6.57], [6.3, 8.938, 13.161], [13.96, 2.804, 8.827], [11.858, 2.258, 3.622], [13.803, 6.635, 13.572], [9.024, 12.085, 9.631], [7.607, 1.251, 12.336], [6.035, 3.791, 11.304], [0.83, 1.242, 7.178], [2.576, 0.165, 8.545], [5.28, 9.703, 9.496], [9.644, 13.901, 8.023], [8.317, 4.859, 11.81], [11.543, 12.073, 9.957]], "Ge": [[9.947, 4.753, 5.831], [3.708, 3.628, 1.542], [9.646, 10.018, 13.307], [12.842, 12.845, 2.485], [2.482, 10.912, 10.864], [6.996, 5.576, 7.858], [4.413, 0.936, 0.766], [11.632, 7.002, 8.348], [6.956, 11.293, 4.973], [13.12, 9.592, 3.378], [13.853, 6.114, 4.058], [9.425, 2.445, 3.499], [4.482, 12.674, 5.967], [12.07, 8.296, 11.323], [6.502, 8.199, 6.64], [9.104, 13.488, 11.643], [0.344, 4.493, 0.398], [4.265, 12.731, 13.148]], "S": [[0.517, 0.211, 11.621], [12.512, 7.457, 2.875], [10.786, 8.699, 9.528], [5.785, 12.052, 11.7], [7.753, 7.611, 8.402], [5.698, 2.734, 1.019], [7.924, 5.505, 13.95], [11.15, 5.052, 9.307], [8.44, 12.276, 3.661], [6.808, 1.905, 10.333], [6.081, 6.139, 5.891], [3.804, 0.774, 12.77], [8.158, 1.424, 5.037], [5.192, 13.014, 1.057], [9.369, 8.921, 1.102], [10.413, 1.339, 9.445], [11.613, 10.957, 2.531], [7.759, 9.224, 5.09], [4.846, 11.354, 4.202]], "Se": [[2.643, 4.601, 13.774], [0.483, 4.284, 2.797], [1.027, 12.473, 3.051], [9.439, 2.859, 12.496], [8.774, 1.079, 1.67], [13.415, 9.863, 5.706], [2.973, 2.665, 10.219], [13.986, 7.366, 8.258], [2.577, 12.154, 7.232], [4.476, 9.179, 7.283], [8.898, 12.234, 13.711], [3.48, 8.718, 10.737], [4.244, 5.163, 3.242], [11.74, 12.769, 7.67], [8.249, 8.838, 11.78], [11.932, 10.179, 12.748], [8.508, 3.825, 7.529], [2.627, 1.626, 2.194], [0.446, 11.077, 9.834], [1.828, 7.185, 4.762], [2.341, 11.417, 13.232], [4.283, 0.734, 5.166], [13.153, 2.564, 14.074], [4.228, 8.591, 2.137], [9.001, 4.802, 3.641], [13.54, 4.821, 6.078], [10.604, 7.026, 6.195], [5.265, 5.02, 9.383], [11.79, 14.075, 4.25], [12.557, 13.416, 0.176], [6.606, 12.393, 7.052]]}}, "structure_relaxed_by_dft": {"cubic_cell_side_angstrom": 14.106, "positions_angstrom": {"As": [[0.284, 8.075, 10.598], [11.821, 3.086, 5.977], [1.317, 10.122, 2.799], [4.518, 12.049, 9.712], [0.67, 2.305, 11.061], [0.44, 5.741, 11.399], [6.304, 7.378, 2.03], [12.27, 4.703, 11.301], [0.388, 0.52, 13.902], [4.307, 1.601, 7.407], [5.905, 6.581, 13.799], [7.141, 9.639, 1.311], [7.264, 0.095, 3.309], [2.679, 6.752, 2.463], [11.377, 6.445, 12.822], [1.569, 9.684, 5.294], [1.815, 4.167, 8.695], [11.311, 0.315, 11.159], [2.443, 3.026, 6.546], [6.21, 9.027, 13.127], [13.873, 2.673, 8.773], [11.806, 2.23, 3.647], [13.757, 6.639, 13.597], [9.137, 12.048, 9.551], [7.513, 1.174, 12.28], [6.005, 3.778, 11.287], [0.832, 1.175, 7.083], [2.565, 0.129, 8.521], [5.356, 9.693, 9.41], [9.75, 13.889, 7.968], [8.322, 4.819, 11.755], [11.648, 12.129, 10.002]], "Ge": [[9.947, 4.748, 5.846], [3.699, 3.639, 1.539], [9.582, 10.062, 13.319], [12.8, 12.799, 2.498], [2.542, 10.867, 10.706], [6.973, 5.514, 7.838], [4.39, 0.935, 0.733], [11.657, 6.973, 8.401], [6.962, 11.24, 4.897], [13.128, 9.569, 3.475], [13.864, 6.087, 4.131], [9.361, 2.438, 3.522], [4.488, 12.676, 5.896], [12.036, 8.321, 11.365], [6.536, 8.138, 6.567], [9.089, 13.458, 11.579], [0.342, 4.498, 0.448], [4.265, 12.698, 13.067]], "S": [[0.473, 0.141, 11.623], [12.541, 7.441, 2.929], [10.714, 8.626, 9.583], [5.826, 12.102, 11.627], [7.729, 7.557, 8.382], [5.679, 2.751, 0.976], [7.931, 5.638, 13.852], [11.241, 4.987, 9.309], [8.443, 12.255, 3.581], [6.762, 1.903, 10.294], [6.078, 6.062, 5.856], [3.738, 0.763, 12.726], [8.014, 1.432, 4.994], [5.164, 12.98, 1.017], [9.28, 8.978, 1.149], [10.422, 1.398, 9.407], [11.615, 10.884, 2.54], [7.774, 9.158, 4.99], [4.848, 11.336, 4.131]], "Se": [[2.624, 4.649, 13.784], [0.39, 4.225, 2.844], [1.03, 12.481, 2.998], [9.354, 2.813, 12.521], [8.737, 1.117, 1.654], [13.352, 9.874, 5.809], [2.939, 2.613, 10.199], [13.994, 7.476, 8.315], [2.628, 12.083, 7.219], [4.546, 9.208, 7.181], [8.863, 12.281, 13.704], [3.546, 8.653, 10.608], [4.206, 5.129, 3.281], [11.93, 12.851, 7.724], [8.175, 8.908, 11.777], [11.878, 10.239, 12.758], [8.526, 3.79, 7.547], [2.609, 1.631, 2.163], [0.552, 11.087, 9.607], [1.838, 7.172, 4.879], [2.367, 11.336, 13.089], [4.243, 0.777, 5.136], [13.155, 2.567, 14.035], [4.197, 8.558, 2.136], [9.019, 4.816, 3.641], [13.523, 4.794, 6.131], [10.638, 7.004, 6.228], [5.217, 4.978, 9.353], [11.813, 14.022, 4.308], [12.418, 13.45, 0.231], [6.631, 12.394, 6.953]]}}, "run_times": ["melt and quench on a learned NEP in LAMMPS, and an anneal on PET-MAD-S 1.6, 6 runs (100 atoms): 1,008 to 1,292 s each on 4 vCPUs (AMD EPYC).", "r²SCAN+rVV10 relaxation in VASP, 6 runs (100 atoms): 331 to 1,889 s each on 16 vCPUs (AMD EPYC, Intel Xeon).", "r²SCAN response to a field in VASP, 4 runs (100 atoms): 1,175 to 2,021 s each on 16 vCPUs (AMD EPYC, Intel Xeon).", "r²SCAN+rVV10 force constants in VASP, 4 runs (100 atoms): 351 to 1,100 s each on 16 vCPUs (AMD EPYC, Intel Xeon).", "r²SCAN+rVV10 elastic constants in VASP, 6 runs (100 atoms): 642 to 1,239 s each on 16 vCPUs (AMD EPYC, Intel Xeon).", "HSE06 levels in VASP, 4 runs (100 atoms): 134 to 193 s each on 16 vCPUs (AMD EPYC).", "r²SCAN optical spectrum in VASP, 4 runs (100 atoms): 520 to 685 s each on 16 vCPUs (AMD EPYC, Intel Xeon)."]}